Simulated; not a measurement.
{"formula": "Mn2V3Sb(PO4)6", "space_group": "P1", "property": "band gap", "method": {"name": "HSE06, without phonons or spin–orbit coupling, but for the values that name the coupling", "program": "dft", "known_error": "In our tests on 44 magnetic insulators of 3d metals, HSE06 missed the measured gap, mostly an edge of absorption, by 0.7 eV on average, and was usually too wide."}, "notes": ["The least direct gap is taken within one spin.", "Excitations within a partly filled d shell can absorb light far below this gap.", "That is with the moments along c, and is only an estimate, since a magnet's band edges may be other states in the two methods.", "Coordinates of k are in the reciprocal axes of the conventional cell.", "The remaining notes are on the crystal's structure and ground state.", "r²SCAN+U can choose the wrong magnetic order, or give one to a crystal that really has none.", "With a U, an order of the d orbitals can distort a crystal far more than it really does."], "caution": "The crystal's structure or ground state is in some doubt; see the notes after the results.", "values": {"band_gap_eV": 3.21, "gap_type": "indirect", "valence_top_at": "zone-boundary point k = (0, 0, 0.5)", "conduction_bottom_at": "zone-boundary point k = (0.5, −0.5, 0)", "least_direct_gap_eV": 3.26, "least_direct_gap_at": "zone-boundary point k = (0.5, −0.5, 0)", "band_gap_with_spin_orbit_eV": 3.21, "sizes_of_the_largest_moments_within_atomic_spheres_μB": {"Mn": 4.34, "V": 1.53}}, "structure": {"cell": {"a": 8.571, "b": 8.586, "c": 8.588, "alpha": 60.04, "beta": 60.19, "gamma": 89.8}, "sites": [["Mn", "1a", 0, 0, 0], ["Mn", "1a", 0.483, 0.4916, 0.0143], ["V", "1a", 0.071, 0.3556, 0.2843], ["V", "1a", 0.4285, 0.1399, 0.7161], ["V", "1a", 0.5761, 0.8577, 0.2842], ["Sb", "1a", 0.9311, 0.642, 0.713], ["P", "1a", 0.2532, 0.0406, 0.2043], ["P", "1a", 0.254, 0.4547, 0.5008], ["P", "1a", 0.2571, 0.7538, 0.7874], ["P", "1a", 0.7513, 0.5392, 0.4979], ["P", "1a", 0.752, 0.9597, 0.7907], ["P", "1a", 0.7537, 0.2492, 0.2076], ["O", "1a", 0.064, 0.4869, 0.6286], ["O", "1a", 0.0671, 0.8802, 0.4269], ["O", "1a", 0.0688, 0.6922, 0.8143], ["O", "1a", 0.2295, 0.0535, 0.0336], ["O", "1a", 0.2344, 0.2609, 0.6805], ["O", "1a", 0.2341, 0.9126, 0.8235], ["O", "1a", 0.2613, 0.2303, 0.1825], ["O", "1a", 0.2616, 0.4395, 0.3259], ["O", "1a", 0.2689, 0.5877, 0.9652], ["O", "1a", 0.4244, 0.6132, 0.3891], ["O", "1a", 0.429, 0.9986, 0.187], ["O", "1a", 0.4302, 0.8172, 0.5678], ["O", "1a", 0.5678, 0.9864, 0.8176], ["O", "1a", 0.5705, 0.3806, 0.6291], ["O", "1a", 0.5739, 0.1991, 0.4154], ["O", "1a", 0.7393, 0.5602, 0.6782], ["O", "1a", 0.7387, 0.7585, 0.8225], ["O", "1a", 0.7396, 0.4179, 0.0197], ["O", "1a", 0.7637, 0.7349, 0.3272], ["O", "1a", 0.7658, 0.9351, 0.9731], ["O", "1a", 0.7717, 0.0926, 0.1679], ["O", "1a", 0.9293, 0.1105, 0.5743], ["O", "1a", 0.933, 0.5041, 0.381], ["O", "1a", 0.9357, 0.3197, 0.1752]], "relaxed_in": "r²SCAN+U (U = 1.7 eV on Mn and 1 eV on V)", "starting_structure": "a calculated one from the Materials Project"}, "ground_state": {"method": "r²SCAN+U", "program": "dft", "energy_above_hull_meV_per_atom": 15, "band_gap_eV": 1.6, "band_gap_with_spin_orbit_eV": 1.6, "magnetic_order": "ferrimagnetic", "kind_of_order_is_decided_in_this_method": false}, "notes_on_the_results": {"notes": ["Both edges belong to the majority spin.", "Spin–orbit coupling doesn't change the gap in r²SCAN+U on this structure, and so is taken not to change HSE06's.", "The remaining notes are on the crystal's structure and ground state.", "The crystal's structure is within 0.1 Å of space group R3.", "The crystal's relaxation began in space group R3 with 36 atoms in the primitive cell, and didn't keep that symmetry.", "The magnetic order is undecided, since the lowest states are too close to rank with confidence."]}, "run_times": {"this_property": ["HSE06 single point with band energies (36 atoms, 3×3×3 k-mesh, bands at 9 k-points, spin-polarised): 3.6 min on 32 vCPUs (AMD EPYC)."]}}